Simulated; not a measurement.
{"material": "VRh₃ on 6H-SiC(0001)", "family": "contacts to silicon carbide", "design": {"semiconductor": "6H-SiC", "face": "(0001)", "contact": "VRh3"}, "name": "VRh₃ on 6H-SiC(0001)", "semiconductor": "6H-SiC", "semiconductor_face": "(0001)", "contact": "VRh3", "contact_structure": "relaxed from COD 1523066", "contact_space_group": "Pm-3m", "spin": "none, so any magnetic order is left out", "terminating_element": null, "segregated_element": null, "method": "Periodic cells of alternating semiconductor and contact, each with two interfaces and its own orientation of the contact, which takes the strain. The learned potential PET-MAD chose each cell's endings and arrangement. Our DFT code then relaxed all but the semiconductor's middle in r²SCAN (PAW, 480 eV). A barrier joins r²SCAN's Fermi level to the bulk's HSE06 band edges through the electrostatic potential in that middle, with spin–orbit coupling in the valence edge. It is the named face's, and the interface energy is the mean of that face's and the opposite one's. The interface energy is against the bulk semiconductor and the strained contact, whose strain energy is the learned potential's, at the chemical potentials given, which are in the middle of any range that is left free, and against the pure element for any added atoms. That with no reservoir has each cell at the potentials that favour it least, of those that the two crystals allow. A relaxation has settled once its forces are under 0.12 eV/Å and the next step promises under 0.03 eV, or once they are under 0.35 eV/Å and two steps have gained under 0.03 eV.", "check_against_measurements": {"summary": "This method failed its comparison with measurements on such contacts. Against 8 published barriers of cleanly laid or reacted contacts on bare 6H-SiC, it was 0.39 eV off (root mean square), and 0.18 eV too high on average. Seven more, on oxygen-covered 3C-SiC, were 0.71 eV too low. Over all 15, the difference between two contacts was 0.51 eV off, which is worse than the 0.41 eV of predicting none, and had the right sign in only 12 of 23 pairs that differ by 0.2 eV or more. Most compounds, and interface energies, are unchecked. The calculated gaps are 0.11 to 0.14 eV under the measured ones in Hara's thesis (Kyoto University). So these values are this method's, and aren't known to be a real contact's.", "properties": {}}, "notes": ["on this polar face the barrier is rough, as the potential's slope in the semiconductor's middle is followed in a straight line to the face", "every interface is clean and at 0 K; the search lets the outer 3 to 4 Å of each crystal mix, which for a reactive metal can take up most or all of the contact, as that may be only 11 Å thick", "the search is short and can miss the lowest arrangement, and the barriers have no image lowering or band bending", "the k-mesh is shifted to leave out the zone's centre, so states at a band's very edge aren't sampled; a negative barrier means that the Fermi level lies in the band, and its size is rough", "VASP supplied the band edges' small steps from the k-mesh to the true extrema, and the spin–orbit shift", "the search could add or remove outer atoms, so the element that meets the contact needn't be the one that usually ends this face"], "electron_barrier_eV": 1.63, "hole_barrier_eV": 1.28, "hse06_band_gap_eV": 2.91, "interface_energy_J_per_m2": 0.62, "interface_energy_with_no_reservoir_J_per_m2": 1.48, "values_are": "means over the cells", "cells_without_a_result": 0, "barrier_standard_error_eV": 0.19, "barrier_standard_error_is": "from the 0.27 eV by which such a contact's cells usually scatter", "chemical_potentials_against_the_elements_eV": {"Si": -0.36, "C": -0.36, "V": -0.83, "Rh": -0.28}, "cells": [{"contact_face": "(111)", "contact_strains_percent": [-0.1, -0.1], "area_angstrom2": 24.6, "formula": "C24Rh20Si29V5", "electron_barrier_eV": 1.77, "hole_barrier_eV": 1.14, "interface_energy_J_per_m2": 0.55, "rough_electron_barrier_at_the_opposite_face_eV": 1.05, "k_mesh": [6, 6, 1], "largest_force_eV_per_angstrom": 0.088, "relaxation_settled": true, "thickest_mixed_layer_angstrom": 0.2, "contact_atoms": 25, "contact_atoms_over_3.6_angstrom_from_the_semiconductors": 16, "structure_from_the_learned_potential": {"lattice_angstrom": [[0.0, 5.329, 0.0], [-4.615, -2.664, 0.0], [-1.888, 0.041, 37.168]], "species": ["V", "Rh", "Rh", "Rh", "Rh", "Rh", "Rh", "Si", "Si", "Si", "C", "C", "C", "Si", "Si", "Si", "C", "C", "C", "Si", "Si", "Si", "C", "C", "C", "Si", "Si", "Si", "C", "C", "C", "Si", "Si", "Si", "C", "C", "C", "Si", "Si", "Si", "C", "C", "C", "Si", "Si", "Si", "C", "C", "C", "Si", "Si", "Si", "C", "C", "C", "Si", "Si", "Si", "Si", "Rh", "Rh", "Si", "Rh", "Rh", "Rh", "V", "V", "Rh", "Rh", "Rh", "V", "Rh", "Rh", "Rh", "V", "Rh", "Rh", "Rh"], "cartesian_positions_angstrom": [[-4.619, -2.673, -13.475], [-4.604, -0.235, -13.422], [-2.516, 1.42, -13.428], [-2.127, -1.216, -13.432], [-3.416, -1.62, -11.187], [-4.305, 1.1, -11.188], [-1.505, 0.511, -11.191], [-2.796, 1.925, -9.739], [-1.545, 4.12, -9.74], [-0.274, 1.94, -9.74], [-3.058, 1.784, -7.866], [-0.018, 1.788, -7.866], [-1.541, 4.421, -7.867], [-4.616, -2.665, -7.269], [-3.078, -0.001, -7.262], [-1.539, 2.665, -7.191], [-3.078, -0.001, -5.359], [-0.001, -0.001, -5.363], [-1.539, 2.664, -5.32], [0.003, 1.773, -4.718], [-1.539, 4.445, -4.718], [-3.082, 1.774, -4.718], [0.0, 1.776, -2.831], [-1.538, 4.441, -2.831], [-3.077, 1.776, -2.831], [-1.538, 0.888, -2.204], [-3.077, -1.776, -2.204], [0.0, 3.553, -2.204], [-1.538, 0.888, -0.317], [-3.077, -1.776, -0.317], [0.0, 3.553, -0.317], [-3.077, 0.0, 0.314], [0.0, 0.0, 0.314], [-1.538, 2.664, 0.314], [-3.077, 0.0, 2.206], [0.0, 0.0, 2.206], [-1.538, 2.664, 2.206], [-1.538, 0.888, 2.831], [-3.077, -1.776, 2.831], [0.0, 3.553, 2.831], [-1.538, 0.89, 4.719], [-3.076, -1.777, 4.718], [-0.002, 3.555, 4.718], [0.003, 1.779, 5.348], [-1.542, 4.444, 5.351], [-3.078, 1.774, 5.35], [-4.61, -0.884, 7.233], [-3.077, 1.769, 7.235], [-1.542, -0.883, 7.237], [-1.537, 2.664, 7.856], [-4.614, 2.668, 7.86], [-3.078, -0.002, 7.898], [-1.534, 2.661, 9.727], [-4.614, 2.673, 9.737], [-3.078, -0.003, 9.83], [-3.076, 1.812, 10.392], [-1.498, 4.418, 10.424], [-0.034, 1.769, 10.452], [-3.019, 2.638, 12.727], [-1.106, 4.148, 12.737], [-0.367, 1.475, 12.813], [-3.038, 0.059, 13.02], [-2.688, 1.466, 14.842], [-2.766, -1.239, 15.034], [-0.437, 0.016, 15.1], [-0.399, 2.781, 15.121], [-1.886, 0.008, 17.192], [-4.15, 1.339, 17.189], [-4.217, -1.324, 17.244], [-1.881, 2.7, 17.186], [-3.439, 2.711, 19.406], [-1.174, 1.392, 19.386], [-1.099, 4.059, 19.36], [-3.441, 0.0, 19.396], [-0.349, 2.692, 21.677], [-2.589, -1.36, 21.545], [-2.742, 1.326, 21.56], [-0.342, 0.111, 21.54]]}, "structure_relaxed_in_r2scan": {"lattice_angstrom": [[0.0, 5.329, 0.0], [-4.615, -2.664, 0.0], [-1.885, 0.045, 37.172]], "species": ["V", "Rh", "Rh", "Rh", "Rh", "Rh", "Rh", "Si", "Si", "Si", "C", "C", "C", "Si", "Si", "Si", "C", "C", "C", "Si", "Si", "Si", "C", "C", "C", "Si", "Si", "Si", "C", "C", "C", "Si", "Si", "Si", "C", "C", "C", "Si", "Si", "Si", "C", "C", "C", "Si", "Si", "Si", "C", "C", "C", "Si", "Si", "Si", "C", "C", "C", "Si", "Si", "Si", "Si", "Rh", "Rh", "Si", "Rh", "Rh", "Rh", "V", "V", "Rh", "Rh", "Rh", "V", "Rh", "Rh", "Rh", "V", "Rh", "Rh", "Rh"], "cartesian_positions_angstrom": [[-4.62, -2.664, -13.449], [-4.604, -0.216, -13.454], [-2.509, 1.429, -13.46], [-2.137, -1.205, -13.46], [-3.409, -1.63, -11.2], [-4.317, 1.091, -11.192], [-1.503, 0.522, -11.198], [-2.83, 1.919, -9.733], [-1.536, 4.152, -9.736], [-0.248, 1.911, -9.734], [-3.058, 1.786, -7.865], [-0.019, 1.785, -7.866], [-1.538, 4.418, -7.867], [-4.615, -2.666, -7.261], [-3.076, -0.002, -7.262], [-1.538, 2.663, -7.181], [-3.077, -0.001, -5.36], [-0.0, -0.001, -5.359], [-1.538, 2.664, -5.316], [0.005, 1.773, -4.715], [-1.538, 4.446, -4.714], [-3.082, 1.773, -4.715], [0.0, 1.776, -2.831], [-1.538, 4.441, -2.831], [-3.077, 1.776, -2.831], [-1.538, 0.888, -2.204], [-3.077, -1.776, -2.204], [0.0, 3.553, -2.204], [-1.538, 0.888, -0.317], [-3.077, -1.776, -0.317], [0.0, 3.553, -0.317], [-3.077, 0.0, 0.314], [0.0, 0.0, 0.314], [-1.538, 2.664, 0.314], [-3.077, 0.0, 2.206], [0.0, 0.0, 2.206], [-1.538, 2.664, 2.206], [-1.538, 0.888, 2.831], [-3.077, -1.776, 2.831], [0.0, 3.553, 2.831], [-1.538, 0.884, 4.718], [-3.078, -1.782, 4.717], [-0.002, 3.549, 4.717], [0.002, 1.773, 5.347], [-1.542, 4.437, 5.348], [-3.078, 1.768, 5.347], [-4.612, -0.896, 7.233], [-3.079, 1.762, 7.236], [-1.544, -0.896, 7.236], [-1.538, 2.652, 7.855], [-4.618, 2.656, 7.858], [-3.08, -0.013, 7.89], [-1.541, 2.648, 9.734], [-4.619, 2.655, 9.745], [-3.081, -0.02, 9.82], [-3.08, 1.786, 10.374], [-1.511, 4.406, 10.429], [-0.036, 1.756, 10.443], [-3.026, 2.67, 12.74], [-1.117, 4.156, 12.769], [-0.372, 1.476, 12.824], [-3.054, 0.102, 12.97], [-2.687, 1.478, 14.825], [-2.735, -1.217, 15.041], [-0.42, 0.046, 15.103], [-0.391, 2.81, 15.09], [-1.876, 0.021, 17.17], [-4.149, 1.36, 17.187], [-4.195, -1.297, 17.229], [-1.87, 2.722, 17.167], [-3.439, 2.73, 19.406], [-1.149, 1.404, 19.368], [-1.101, 4.066, 19.345], [-3.431, 0.028, 19.388], [-0.342, 2.7, 21.681], [-2.585, -1.337, 21.531], [-2.722, 1.341, 21.543], [-0.329, 0.108, 21.512]]}}, {"contact_face": "(100)", "contact_strains_percent": [-0.1, -3.9], "area_angstrom2": 41.0, "formula": "C40Rh31Si47V9", "electron_barrier_eV": 1.48, "hole_barrier_eV": 1.43, "interface_energy_J_per_m2": 0.69, "rough_electron_barrier_at_the_opposite_face_eV": 0.86, "k_mesh": [6, 4, 1], "largest_force_eV_per_angstrom": 0.113, "relaxation_settled": true, "thickest_mixed_layer_angstrom": 0.9, "contact_atoms": 40, "contact_atoms_over_3.6_angstrom_from_the_semiconductors": 20, "structure_from_the_learned_potential": {"lattice_angstrom": [[0.0, 5.329, 0.0], [-7.692, -2.664, 0.0], [-2.651, -1.107, 35.831]], "species": ["V", "V", "Rh", "Rh", "V", "Rh", "Si", "Rh", "Rh", "Rh", "Rh", "Rh", "Si", "Si", "Si", "Si", "Si", "C", "C", "C", "C", "C", "Si", "Si", "Si", "Si", "Si", "C", "C", "C", "C", "C", "Si", "Si", "Si", "Si", "Si", "C", "C", "C", "C", "C", "Si", "Si", "Si", "Si", "Si", "C", "C", "C", "C", "C", "Si", "Si", "Si", "Si", "Si", "C", "C", "C", "C", "C", "Si", "Si", "Si", "Si", "Si", "C", "C", "C", "C", "C", "Si", "Si", "Si", "Si", "Si", "C", "C", "C", "C", "C", "Si", "Si", "Si", "Si", "Si", "C", "C", "C", "C", "C", "Si", "Si", "Si", "Si", "Si", "Rh", "Rh", "Rh", "Rh", "Rh", "Si", "V", "Rh", "Rh", "Rh", "V", "V", "Rh", "Rh", "Rh", "Rh", "Rh", "Rh", "V", "V", "V", "Rh", "Rh", "Rh", "Rh", "Rh", "Rh", "Rh", "Rh", "Rh"], "cartesian_positions_angstrom": [[-2.809, -0.519, -13.606], [-0.06, 1.874, -13.586], [-0.11, 4.743, -13.431], [-2.75, 1.957, -13.396], [-5.283, 2.105, -13.426], [-5.307, -0.555, -13.291], [-1.418, 3.332, -12.105], [-3.569, 3.656, -11.323], [-1.552, 0.463, -11.253], [-4.281, 1.017, -11.234], [-6.443, -2.007, -11.228], [-7.024, 0.621, -11.168], [-5.007, -0.734, -9.818], [-2.78, 1.927, -9.752], [-1.498, 4.08, -9.741], [-0.261, 1.745, -9.724], [-5.855, 1.819, -9.654], [-4.664, -0.868, -7.929], [-1.526, 4.411, -7.872], [-3.059, 1.791, -7.874], [-0.02, 1.76, -7.849], [-6.119, 1.784, -7.827], [-3.089, 0.002, -7.297], [0.001, 5.32, -7.237], [-4.59, 2.69, -7.234], [-6.171, -0.004, -7.221], [-1.539, 2.653, -7.189], [-6.158, -0.001, -5.341], [-3.082, -0.003, -5.382], [-4.608, 2.674, -5.349], [-0.002, -0.005, -5.349], [-1.537, 2.661, -5.32], [-0.0, 1.771, -4.706], [-4.612, -0.884, -4.716], [-6.152, 1.78, -4.715], [-1.544, 4.442, -4.716], [-3.077, 1.771, -4.716], [0.0, 1.776, -2.831], [-4.615, -0.888, -2.831], [-6.153, 1.776, -2.831], [-1.538, 4.441, -2.831], [-3.077, 1.776, -2.831], [-1.538, 0.888, -2.204], [-6.153, -1.776, -2.204], [0.0, 3.553, -2.204], [-3.077, 3.553, -2.204], [-4.615, 0.888, -2.204], [-1.538, 0.888, -0.317], [-6.153, -1.776, -0.317], [0.0, 3.553, -0.317], [-3.077, 3.553, -0.317], [-4.615, 0.888, -0.317], [-6.153, 0.0, 0.314], [-3.077, 0.0, 0.314], [-4.615, 2.664, 0.314], [0.0, 0.0, 0.314], [-1.538, 2.664, 0.314], [-6.153, 0.0, 2.206], [-3.077, 0.0, 2.206], [-4.615, 2.664, 2.206], [0.0, 0.0, 2.206], [-1.538, 2.664, 2.206], [-1.538, 0.888, 2.831], [-6.153, -1.776, 2.831], [0.0, 3.553, 2.831], [-3.077, 3.553, 2.831], [-4.615, 0.888, 2.831], [-1.537, 0.888, 4.72], [-6.155, -1.776, 4.718], [0.0, 3.552, 4.718], [-3.076, 3.555, 4.719], [-4.616, 0.889, 4.718], [0.0, 1.777, 5.352], [-4.617, -0.888, 5.346], [-6.155, 1.776, 5.348], [-1.536, 4.441, 5.35], [-3.077, 1.778, 5.346], [-7.688, -0.885, 7.244], [-1.535, 4.441, 7.238], [-6.155, 1.778, 7.235], [-3.079, 1.779, 7.232], [-4.617, -0.886, 7.232], [-3.078, -0.001, 7.858], [-7.688, 2.667, 7.876], [-6.148, 0.008, 7.875], [-1.541, 2.664, 7.869], [-4.62, 2.668, 7.865], [-7.689, -2.654, 9.782], [-6.138, 0.019, 9.78], [-3.077, -0.004, 9.747], [-1.548, 2.662, 9.77], [-4.626, 2.671, 9.757], [-3.097, 1.763, 10.392], [-1.543, 4.448, 10.41], [-4.608, -0.89, 10.44], [-7.683, -0.869, 10.412], [-6.149, 1.796, 10.484], [-3.799, 1.878, 12.633], [-6.473, -2.675, 12.761], [-6.952, 0.003, 12.537], [-1.472, -0.522, 12.744], [-4.262, -0.782, 12.772], [-1.55, 2.341, 12.857], [-2.864, 0.664, 14.614], [-5.376, 0.91, 14.614], [-0.373, 1.132, 14.625], [-2.744, 3.45, 14.707], [-5.361, -1.746, 14.765], [-0.15, 3.831, 14.658], [-4.093, -0.396, 16.61], [-1.53, 2.261, 16.722], [-6.659, 2.274, 16.577], [-6.658, -0.39, 16.61], [-4.096, 2.254, 16.625], [-1.525, -0.397, 16.612], [-5.366, -1.736, 18.517], [-2.796, 0.96, 18.525], [-0.262, 3.574, 18.476], [-5.393, 0.952, 18.547], [-2.826, 3.602, 18.554], [-0.214, 0.907, 18.542], [-4.098, -0.402, 20.454], [-1.522, 2.256, 20.484], [-6.665, 2.277, 20.53], [-6.678, -0.387, 20.465], [-4.094, 2.255, 20.507], [-1.51, -0.399, 20.432]]}, "structure_relaxed_in_r2scan": {"lattice_angstrom": [[0.0, 5.329, 0.0], [-7.692, -2.664, 0.0], [-2.649, -1.122, 35.812]], "species": ["V", "V", "Rh", "Rh", "V", "Rh", "Si", "Rh", "Rh", "Rh", "Rh", "Rh", "Si", "Si", "Si", "Si", "Si", "C", "C", "C", "C", "C", "Si", "Si", "Si", "Si", "Si", "C", "C", "C", "C", "C", "Si", "Si", "Si", "Si", "Si", "C", "C", "C", "C", "C", "Si", "Si", "Si", "Si", "Si", "C", "C", "C", "C", "C", "Si", "Si", "Si", "Si", "Si", "C", "C", "C", "C", "C", "Si", "Si", "Si", "Si", "Si", "C", "C", "C", "C", "C", "Si", "Si", "Si", "Si", "Si", "C", "C", "C", "C", "C", "Si", "Si", "Si", "Si", "Si", "C", "C", "C", "C", "C", "Si", "Si", "Si", "Si", "Si", "Rh", "Rh", "Rh", "Rh", "Rh", "Si", "V", "Rh", "Rh", "Rh", "V", "V", "Rh", "Rh", "Rh", "Rh", "Rh", "Rh", "V", "V", "V", "Rh", "Rh", "Rh", "Rh", "Rh", "Rh", "Rh", "Rh", "Rh"], "cartesian_positions_angstrom": [[-2.829, -0.505, -13.61], [-0.05, 1.879, -13.578], [-0.111, 4.74, -13.447], [-2.739, 1.99, -13.406], [-5.262, 2.093, -13.392], [-5.309, -0.525, -13.292], [-1.423, 3.376, -12.13], [-3.58, 3.597, -11.305], [-1.521, 0.449, -11.219], [-4.258, 0.97, -11.236], [-6.429, -1.988, -11.25], [-7.01, 0.614, -11.209], [-4.982, -0.747, -9.806], [-2.762, 1.906, -9.744], [-1.507, 4.049, -9.73], [-0.276, 1.796, -9.721], [-5.854, 1.818, -9.685], [-4.665, -0.871, -7.917], [-1.533, 4.412, -7.863], [-3.059, 1.79, -7.864], [-0.021, 1.767, -7.844], [-6.122, 1.782, -7.849], [-3.089, 0.004, -7.293], [-0.001, 5.326, -7.249], [-4.596, 2.683, -7.239], [-6.172, -0.003, -7.225], [-1.54, 2.653, -7.185], [-6.159, 0.001, -5.339], [-3.083, -0.003, -5.374], [-4.61, 2.673, -5.347], [-0.0, -0.005, -5.35], [-1.538, 2.662, -5.314], [-0.001, 1.772, -4.71], [-4.613, -0.884, -4.719], [-6.154, 1.779, -4.719], [-1.543, 4.442, -4.719], [-3.079, 1.772, -4.718], [0.0, 1.776, -2.831], [-4.615, -0.888, -2.831], [-6.153, 1.776, -2.831], [-1.538, 4.441, -2.831], [-3.077, 1.776, -2.831], [-1.538, 0.888, -2.204], [-6.153, -1.776, -2.204], [0.0, 3.553, -2.204], [-3.077, 3.553, -2.204], [-4.615, 0.888, -2.204], [-1.538, 0.888, -0.317], [-6.153, -1.776, -0.317], [0.0, 3.553, -0.317], [-3.077, 3.553, -0.317], [-4.615, 0.888, -0.317], [-6.153, 0.0, 0.314], [-3.077, 0.0, 0.314], [-4.615, 2.664, 0.314], [0.0, 0.0, 0.314], [-1.538, 2.664, 0.314], [-6.153, 0.0, 2.206], [-3.077, 0.0, 2.206], [-4.615, 2.664, 2.206], [0.0, 0.0, 2.206], [-1.538, 2.664, 2.206], [-1.538, 0.888, 2.831], [-6.153, -1.776, 2.831], [0.0, 3.553, 2.831], [-3.077, 3.553, 2.831], [-4.615, 0.888, 2.831], [-1.538, 0.892, 4.718], [-6.155, -1.774, 4.718], [-0.0, 3.555, 4.715], [-3.078, 3.556, 4.717], [-4.616, 0.891, 4.716], [0.001, 1.781, 5.351], [-4.618, -0.885, 5.349], [-6.155, 1.778, 5.349], [-1.538, 4.444, 5.347], [-3.078, 1.779, 5.348], [-7.69, -0.878, 7.24], [-1.536, 4.444, 7.231], [-6.156, 1.783, 7.236], [-3.08, 1.781, 7.232], [-4.62, -0.881, 7.237], [-3.075, 0.002, 7.862], [-7.691, 2.675, 7.872], [-6.153, 0.014, 7.879], [-1.544, 2.669, 7.872], [-4.62, 2.671, 7.87], [-7.694, -2.643, 9.764], [-6.14, 0.03, 9.794], [-3.07, 0.005, 9.746], [-1.548, 2.672, 9.764], [-4.624, 2.684, 9.763], [-3.092, 1.77, 10.391], [-1.538, 4.454, 10.419], [-4.602, -0.872, 10.431], [-7.695, -0.865, 10.398], [-6.155, 1.819, 10.472], [-3.803, 1.919, 12.638], [-6.487, -2.791, 12.749], [-6.952, -0.12, 12.538], [-1.479, -0.546, 12.77], [-4.253, -0.753, 12.771], [-1.551, 2.35, 12.879], [-2.864, 0.684, 14.588], [-5.373, 0.907, 14.6], [-0.33, 1.052, 14.615], [-2.781, 3.502, 14.703], [-5.37, -1.752, 14.73], [-0.143, 3.752, 14.687], [-4.093, -0.394, 16.618], [-1.524, 2.258, 16.672], [-6.649, 2.263, 16.576], [-6.655, -0.392, 16.58], [-4.089, 2.252, 16.62], [-1.52, -0.399, 16.587], [-5.358, -1.757, 18.519], [-2.793, 0.973, 18.511], [-0.259, 3.56, 18.439], [-5.389, 0.948, 18.537], [-2.81, 3.596, 18.532], [-0.218, 0.912, 18.515], [-4.095, -0.411, 20.455], [-1.516, 2.257, 20.455], [-6.666, 2.283, 20.508], [-6.674, -0.378, 20.458], [-4.091, 2.257, 20.498], [-1.515, -0.395, 20.41]]}}], "notes_on_the_results": {"notes": ["the search could add or remove atoms at the chemical potentials given, as if from a reservoir, and the interface energy includes what that gained; had the two crystals been their only source, with pure elements left over, the same cells would give 1.48 J/m², or less if those elements reacted in turn"]}, "run_times": ["structure search with the learned potential PET-MAD, 2 runs (78 to 127 atoms): 470 to 854 s each on 16 vCPUs (AMD EPYC).", "r²SCAN relaxation in our DFT code, 2 runs (78 to 127 atoms): 80 to 87 s each on 16 vCPUs (AMD EPYC).", "r²SCAN single point in our DFT code (78 atoms): 230 s on 16 vCPUs (AMD EPYC).", "r²SCAN single point in our DFT code (127 atoms): 116 s on 16 vCPUs (AMD EPYC)."]}